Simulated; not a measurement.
{"material": "amorphous Si₆₅Ca₃₅ oxynitride with 22% N", "family": "silicate glasses and oxynitrides", "design": {"base": "Si", "second": "Ca", "second_percent": 35, "third": null, "third_percent": 0, "fourth": null, "fourth_percent": 0, "nitrogen": 22}, "nominal_atomic_percent": {"Ca": 14.08, "N": 13.15, "O": 46.63, "Si": 26.14}, "method": "One cell of this glass, which learned potentials quenched from the melt and DFT then relaxed. One cell's values scatter about the glass's. Springs kept the hot anions from pairing. So fast a quench leaves more disorder than a real glass has, and the composition may really crystallise or unmix. VASP then calculated the cells in r²SCAN+rVV10 at one k-point, without spin. A cell counts as relaxed if no force is over 0.15 eV/Å. A learned potential proposes how the ions follow a strain or a field, and directions in which it slides are pinned. That can leave one cell's modulus a fifth too high. The moduli are Voigt's averages, an upper bound. Neighbours are counted within 1.32 times the cation's usual distance to its three nearest anions, and their means are over the cations. The mean bond length averages each kind of bond's median. The formation energy is from the elements' crystals and molecules, whose runs had their own cutoff and k-meshes, with no correction. The electrons' responses are plain r²SCAN's. The spectrum is of independent electrons on a finer mesh, with the empty bands raised by HSE06's shift. Tauc's line is fitted where α is 30,000 to 200,000 per cm, and no gap is given where it ends well below the cells' lowest transitions. The index is at 633 nm, from ε∞ in a finite field, with that spectrum's dispersion.", "check_against_measurements": {"summary": "Against measurements on dense films and bulk glasses of oxides and oxynitrides, this method's mean error, and its root-mean-square error in a change, were: density 1% low and 5% (45 cases); Young's modulus 18% low and 21% (29 cases); index 1% high and 3% (34 cases); dielectric constant κ 3% low and 37% (76 cases); Tauc gap 13% low and 23% (31 cases, and 1 with no value). Over amorphous materials of all sorts, they were 1% high and 2% for 50 bond lengths, and 1% high and 13% for 53 coordination numbers. No formation energy or thermal conductivity was compared.", "properties": {"density": {"bar": "met", "least_change_taken_as_resolved": "12%"}, "Young's modulus": {"bar": "missed, with an error in a change of 21% (23% among films), against a bar of 11% and 64% for predicting no change", "least_change_taken_as_resolved": "26%"}, "refractive index": {"bar": "missed, with an error in a change of 4.1% among films, against a bar of 3.5% and 19% for predicting no change", "least_change_taken_as_resolved": "7%"}, "dielectric constant κ": {"bar": "missed, with an error in a change of 37% (45% among films), against a bar of 15% and 90% for predicting no change", "least_change_taken_as_resolved": "45%"}, "Tauc gap": {"bar": "missed, with an error in a change of 23%, against a bar of 9% and 39% for predicting no change", "least_change_taken_as_resolved": "26%"}, "mean bond length": {"bar": "missed, with an error in a change of 2.7% among films, against a bar of 2% and 22% for predicting no change", "least_change_taken_as_resolved": "4%"}, "mean coordination number": {"bar": "missed, with an error in a change of 13% (15% among films), against a bar of 10% and 69% for predicting no change", "least_change_taken_as_resolved": "17%"}}}, "atoms_in_the_cell": {"Ca": 14, "N": 12, "O": 46, "Si": 25}, "density_g_per_cm3": 2.889, "youngs_modulus_gpa": 101.177, "mean_coordination": 4.769, "mean_bond_length_angstrom": 2.019, "formation_energy_ev_per_atom": -2.72, "bulk_modulus_gpa": 86.949, "shear_modulus_gpa": 38.734, "failures": [], "structure_from_the_learned_potential": {"cubic_cell_side_angstrom": 10.774, "positions_angstrom": {"Ca": [[7.581, 8.632, 5.837], [8.604, 3.11, 2.802], [0.676, 1.463, 3.504], [0.062, 6.489, 9.53], [10.177, 6.099, 2.363], [8.62, 1.333, 6.131], [7.237, 4.815, 10.573], [6.01, 10.59, 0.152], [1.1, 10.566, 7.039], [5.081, 9.447, 4.295], [5.662, 5.01, 7.38], [4.451, 10.643, 7.768], [1.216, 3.43, 7.713], [4.533, 3.374, 2.836]], "N": [[3.675, 6.977, 2.451], [2.98, 4.733, 9.05], [2.494, 1.24, 1.937], [10.266, 1.791, 7.504], [8.13, 8.944, 1.859], [9.98, 5.738, 7.323], [7.368, 6.209, 5.956], [0.938, 8.005, 3.161], [6.774, 2.351, 4.263], [5.506, 3.605, 9.309], [1.583, 3.063, 5.373], [4.533, 4.643, 0.864]], "O": [[9.13, 4.052, 0.926], [6.548, 2.665, 6.963], [8.007, 2.771, 9.045], [4.908, 0.773, 3.027], [1.728, 6.096, 7.164], [9.602, 1.124, 10.11], [10.435, 3.619, 9.483], [0.617, 5.291, 0.55], [5.529, 9.173, 1.921], [2.302, 8.606, 0.813], [3.616, 7.215, 5.103], [1.406, 0.502, 10.191], [8.011, 5.305, 3.358], [0.692, 2.596, 0.812], [8.592, 7.88, 7.783], [8.094, 9.331, 9.939], [4.318, 7.178, 10.58], [10.394, 9.704, 8.798], [6.282, 6.685, 1.356], [3.14, 9.575, 3.128], [2.803, 4.851, 3.824], [6.058, 0.897, 8.982], [4.165, 6.77, 7.627], [4.36, 2.912, 5.455], [6.976, 1.461, 1.69], [6.685, 7.625, 3.77], [7.199, 10.446, 3.837], [2.899, 0.922, 4.526], [10.308, 9.689, 0.586], [2.784, 1.45, 7.137], [5.341, 5.427, 4.097], [7.482, 5.636, 8.551], [4.037, 9.648, 9.784], [0.604, 10.341, 4.866], [8.21, 10.308, 7.296], [5.413, 8.659, 6.371], [0.538, 5.653, 4.883], [2.22, 7.52, 9.252], [5.47, 0.518, 5.821], [9.339, 7.174, 0.239], [9.397, 0.673, 3.038], [3.195, 2.484, 10.422], [0.181, 3.799, 3.224], [2.905, 9.104, 6.881], [9.33, 8.979, 4.198], [0.213, 7.978, 5.9]], "Si": [[2.902, 2.104, 5.677], [6.642, 8.081, 2.156], [8.661, 10.028, 3.117], [0.345, 6.394, 6.321], [8.377, 6.217, 7.351], [6.531, 1.085, 3.166], [9.571, 2.276, 8.91], [0.245, 8.826, 4.461], [5.781, 2.061, 5.618], [1.257, 4.303, 4.327], [2.407, 8.246, 2.397], [3.969, 7.985, 6.532], [6.974, 6.018, 4.341], [4.038, 3.916, 10.113], [8.775, 9.356, 8.425], [10.632, 3.909, 0.334], [3.31, 0.407, 3.032], [3.827, 6.138, 3.92], [10.667, 10.697, 10.148], [3.249, 8.369, 10.285], [4.617, 6.297, 1.123], [8.999, 8.705, 0.442], [2.012, 1.707, 0.429], [2.815, 6.211, 8.393], [6.449, 2.403, 8.675]]}}, "structure_relaxed_by_dft": {"cubic_cell_side_angstrom": 10.76, "positions_angstrom": {"Ca": [[7.571, 8.625, 5.823], [8.593, 3.126, 2.805], [0.67, 1.461, 3.501], [0.054, 6.435, 9.502], [10.155, 6.103, 2.349], [8.615, 1.345, 6.12], [7.218, 4.809, 10.566], [5.998, 10.588, 0.147], [1.102, 10.553, 7.027], [5.078, 9.439, 4.295], [5.645, 4.998, 7.37], [4.456, 10.63, 7.754], [1.237, 3.42, 7.71], [4.486, 3.345, 2.82]], "N": [[3.666, 6.968, 2.447], [2.969, 4.73, 9.052], [2.504, 1.259, 1.945], [10.276, 1.789, 7.5], [8.124, 8.918, 1.857], [9.947, 5.71, 7.3], [7.331, 6.192, 5.948], [0.931, 7.992, 3.159], [6.778, 2.351, 4.258], [5.494, 3.6, 9.294], [1.585, 3.059, 5.369], [4.533, 4.631, 0.867]], "O": [[9.123, 4.061, 0.925], [6.55, 2.673, 6.953], [8.004, 2.787, 9.038], [4.91, 0.772, 3.04], [1.715, 6.079, 7.172], [9.59, 1.13, 10.102], [10.433, 3.627, 9.476], [0.634, 5.289, 0.568], [5.515, 9.173, 1.909], [2.302, 8.609, 0.82], [3.609, 7.191, 5.103], [1.412, 0.498, 10.184], [7.999, 5.311, 3.341], [0.693, 2.587, 0.817], [8.57, 7.863, 7.765], [8.082, 9.316, 9.918], [4.299, 7.16, 10.556], [10.382, 9.691, 8.781], [6.27, 6.679, 1.347], [3.132, 9.559, 3.141], [2.797, 4.834, 3.813], [6.065, 0.895, 8.962], [4.159, 6.764, 7.626], [4.359, 2.923, 5.447], [6.967, 1.458, 1.676], [6.661, 7.619, 3.766], [7.191, 10.427, 3.832], [2.901, 0.918, 4.529], [10.295, 9.676, 0.582], [2.79, 1.452, 7.138], [5.331, 5.408, 4.072], [7.455, 5.63, 8.546], [4.036, 9.642, 9.769], [0.6, 10.332, 4.864], [8.208, 10.292, 7.266], [5.409, 8.65, 6.364], [0.546, 5.65, 4.877], [2.205, 7.526, 9.239], [5.469, 0.526, 5.815], [9.334, 7.154, 0.223], [9.389, 0.662, 3.019], [3.193, 2.478, 10.408], [0.172, 3.795, 3.217], [2.901, 9.097, 6.865], [9.316, 8.956, 4.199], [0.211, 7.969, 5.905]], "Si": [[2.907, 2.103, 5.672], [6.626, 8.075, 2.148], [8.652, 10.001, 3.111], [0.335, 6.381, 6.317], [8.349, 6.201, 7.339], [6.533, 1.087, 3.16], [9.564, 2.284, 8.9], [0.243, 8.811, 4.46], [5.785, 2.071, 5.606], [1.254, 4.296, 4.32], [2.402, 8.235, 2.402], [3.965, 7.972, 6.523], [6.95, 6.01, 4.329], [4.031, 3.909, 10.104], [8.766, 9.339, 8.404], [10.63, 3.905, 0.347], [3.311, 0.405, 3.033], [3.821, 6.124, 3.909], [10.654, 10.685, 10.129], [3.239, 8.366, 10.273], [4.608, 6.289, 1.119], [8.99, 8.687, 0.436], [2.014, 1.701, 0.433], [2.809, 6.21, 8.393], [6.449, 2.407, 8.662]]}}, "run_times": ["melt and quench on the learned potential PET-MAD-S 1.6 (with VASP's single points, to correct its pressure), 6 runs (95 to 104 atoms): 3,961 to 4,555 s each on 4 vCPUs (Intel Xeon).", "r²SCAN+rVV10 relaxation in VASP, 6 runs (95 to 104 atoms): 195 to 723 s each on 16 vCPUs (AMD EPYC, Intel Xeon).", "r²SCAN response to a field in VASP, 4 runs (95 to 104 atoms): 1,001 to 1,743 s each on 16 vCPUs (AMD EPYC, Intel Xeon).", "r²SCAN+rVV10 force constants in VASP, 4 runs (95 to 104 atoms): 410 to 741 s each on 16 vCPUs (AMD EPYC, Intel Xeon).", "r²SCAN+rVV10 elastic constants in VASP, 5 runs (95 to 104 atoms): 809 to 1,059 s each on 16 vCPUs (AMD EPYC, Intel Xeon).", "HSE06 levels in VASP, 4 runs (95 to 104 atoms): 120 to 243 s each on 16 vCPUs (AMD EPYC, Intel Xeon).", "r²SCAN optical spectrum in VASP, 4 runs (95 to 104 atoms): 331 to 712 s each on 16 vCPUs (AMD EPYC, Intel Xeon).", "r²SCAN+rVV10 elastic constants in VASP, with no result: 905 s on 16 vCPUs (Intel Xeon)."]}